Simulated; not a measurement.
{"formula": "Li4GeO4", "space_group": "Cmcm", "property": "point defect", "of": {"defect": "O vacancy", "site": ["O", "8f", 0, 0.2042, 0.5067]}, "method": {"name": "HSE06 supercell at one k-point, with the atoms held where r²SCAN left them after a search in PBEsol, and corrected for its size", "program": "VASP 6.6.1, with our DFT code for the band gap and the permittivities, and pydefect 0.10.1 for the correction", "known_error": "Seven anion vacancies' levels were 0.5 eV from measured ones on average."}, "notes": ["The remaining notes are on the crystal's structure and ground state.", "The gap in r²SCAN is typically 20 to 30% too narrow, by our tests."], "caution": "Some of these results are doubtful; see the notes after them.", "structure": {"cell": {"a": 7.754, "b": 7.307, "c": 6.038}, "sites": [["Li", "8e", 0.1612, 0, 0], ["Li", "8g", 0.1474, 0.2721, 0.25], ["Ge", "4c", 0, 0.6601, 0.25], ["O", "8f", 0, 0.2042, 0.5067], ["O", "8g", 0.1951, 0.5366, 0.25]], "relaxed_in": "r²SCAN", "starting_structure": "a measured one from the Crystallography Open Database"}, "values": {"host_band_gap_eV": 6.19, "stable_charges": [2, 1, 0], "further_charges_may_be_stable": true, "transition_levels": [{"charges": "+2/+1", "above_valence_band_eV": 2.19, "below_conduction_band_eV": 4.01}, {"charges": "+1/0", "above_valence_band_eV": 2.55, "below_conduction_band_eV": 3.64}]}, "ground_state": {"method": "r²SCAN", "program": "our DFT code", "energy_above_hull_meV_per_atom": 0, "magnetic_order": "none"}, "notes_on_the_results": {"notes": ["Charges from +2 to 0 were calculated, in a supercell of 72 atoms whose images lie 9.5 Å apart. There, at one mean-value k-point, away from Γ, VASP relaxed seven defect structures with PBEsol, and then, with r²SCAN, the best at each charge that the defect held. A relaxation stops, often at its first step in the second functional, once it is predicted to gain under 4 meV more in the first or 8 meV in the second, and that gain is counted. One that runs out of steps may have up to 50 meV left. The size correction (after Kumagai and Oba) uses a static permittivity of 6.5 to 7.4 by axis. Of two sites it is on the one that is lowest at a charge of +2, by 0.61 eV in PBEsol. Its other charges were started only there, and on another site its levels may differ.", "VASP then ran HSE06 on three of the defect's structures and on the perfect cell, with the atoms held. Those are the states that were stable in r²SCAN or might become so, and the hybrid hasn't tested any other charge. The valence-band top is the perfect cell's highest level, moved by r²SCAN's step from its k-point to the true top, and the gap of 6.2 eV is HSE06's by our DFT code.", "As the Fermi level rises through the gap, the defect's charge goes from +2 to +1, then 0. (+2/+1) lies 2.19 eV above the valence-band top and 4.01 eV below the conduction-band bottom. (+1/0) lies 2.55 eV above the valence-band top and 3.64 eV below the conduction-band bottom. No negative state was found to be stable in the gap.", "Counting from the valence-band top, the study from r²SCAN's energies, in the same gap, has (+2/+1) at 2.05 eV; (+1/0) at 2.52 eV.", "At a charge of +2, its nearest Ge (at first 1.77 Å away) moves about 0.8 Å outwards, and its 4 nearest Li (at first 1.95 to 1.99 Å away) move by 0.2 to 0.5 Å outwards. At a charge of +1, with one unpaired electron and 88% of the atoms' spin on one Ge and three O, its nearest Ge (at first 1.77 Å away) moves by under 0.05 Å on average, and its 4 nearest Li (at first 1.95 to 1.99 Å away) move by 0.2 to 0.4 Å outwards. At a charge of 0, its nearest Ge (at first 1.77 Å away) moves about 0.25 Å inwards, and its 4 nearest Li (at first 1.95 to 1.99 Å away) move about 0.15 Å outwards.", "No run was made at a negative charge, since the search stops where PBEsol shows no level of the defect's own for more electrons, so such a state isn't ruled out.", "HSE06 often makes so wide a gap too narrow, by a few tenths of an eV or, in the widest, by over 2 eV, so levels may lie further from one edge or both than is given, and one just inside the true gap may be missed.", "The remaining notes are on the crystal's structure and ground state.", "Learned potentials relaxed some other structures of this formula and put them higher, and DFT didn't calculate them, so one may still be lower."]}, "run_times": {"this_property": ["Our DFT code, r²SCAN single point (18 atoms, 60 k-points): 8 s on 4 vCPUs (Intel Xeon 6975P-C).", "Our DFT code, HSE06 single point (18 atoms, 32 k-points): 9 s on 16 vCPUs (AMD EPYC 9R45).", "Our DFT code, r²SCAN single point with band energies (18 atoms, 108 k-points, bands at 4 k-points): 9 s on 4 vCPUs (Intel Xeon 6975P-C).", "Our DFT code, r²SCAN DFPT Γ-point phonons, permittivity and Born charges with their ground state (18 atoms, 60 k-points, further k-points of its own for the field's response): 24 s on 16 vCPUs (AMD EPYC).", "pydefect, finite-size charge corrections, 9 runs: 2 to 5 s each on 4 vCPUs, summing to 25 s.", "Its runs, timed or not, include those on the perfect crystal, and the semilocal search for the defect's structures."]}}